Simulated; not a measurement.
{"series": "IrCp(CO)2* → Ir(CO)2* + (Cp)* (Cp is cyclopentadienyl, C5H5) on Ir(211)", "what_changes": "the layer that covers the face", "about": "These values are gathered from the members' own records, and the series may have further members that aren't given here. A pair of members is compared in the methods that have both. The methods disagree on it if two put it in opposite orders, each by more than any stated margin, and it's otherwise too close to tell if one is within that margin. Signs are counted likewise. A percentage is null where the mean size is within the margin. Agreement between methods doesn't show that they're right.", "quantities": [{"quantity": "the top above the free molecule, in eV", "methods_and_checks": ["Plane-wave PAW DFT. rev-vdW-DF2 made the structures and vibrations, from starts that learned potentials proposed, and r²SCAN+rVV10, optB88-vdW and RPBE are single points on those structures. optB88-vdW is close kin to rev-vdW-DF2, so their agreement shows little. RPBE has no dispersion, so it binds large fragments too weakly, to the slab and to each other. A star marks what is adsorbed. Energies are electronic, with no zero-point energy unless they say so. PET-MAD ran with D3 dispersion. A covered cell keeps its whole layer, and no barrier to getting through that is counted. Against 15 barriers of small molecules on Ru, Rh, Ir and NiAl, derived from measurements (three are those of functionals that match molecular beams, one of them RPBE), the mean absolute error was 0.41 eV (46% of the mean size) in rev-vdW-DF2, 0.50 (55%) in r²SCAN+rVV10, 0.35 (39%) in optB88-vdW and 0.16 (18%) in RPBE. On average rev-vdW-DF2 put the 7 from the gas 0.56 eV (77%) too low, the 5 splittings on the surface 0.29 eV (31%) too low and the 3 recombinations 0.28 eV (22%) too high. In rev-vdW-DF2, 29 differences between them of over 0.2 eV (0.87 on average) were 58% off, and 86% had the right sign. So rev-vdW-DF2 missed our pass mark (0.2 eV and 25%, with differences under 50% off and 85% right in sign). RPBE met it. Trends between faces are barely tested. No measured case had a halogen, a precursor or a large ligand, or was on Mo or a silicide. That check is of clean faces. Among spectators only two values were checked, water's binding among O on Ru and CO's barrier to burning among O on Rh (with 0.44 of a layer, against the measured 0.5), and the mean absolute error was 0.18 eV (20% of the mean size) in rev-vdW-DF2, 0.33 (37%) in r²SCAN+rVV10, 0.18 (21%) in optB88-vdW and 0.27 (30%) in RPBE. These are too few for a pass."], "members": [{"member": "none", "note": "The Ir–C distance is already 2.80 Å in the minimum before this saddle, which is past what counts as a bond. ", "rev-vdW-DF2": -4.96, "r²SCAN+rVV10": -5.56, "optB88-vdW": -4.76, "RPBE": -2.82}, {"member": "(Cp)*, 3 in the cell, or 1.6 a nm² (Cp is cyclopentadienyl, C5H5)", "note": "On the lowest proposed path DFT found no saddle, and its products relaxed straight back to the reactants. The path may rise further, so the barrier is a lower bound for it. Its own record lists doubts.", "rev-vdW-DF2": -4.46, "r²SCAN+rVV10": -5.05, "optB88-vdW": -4.4, "RPBE": -1.99}, {"member": "H*, 10 in the cell, or 5.5 a nm²", "note": "The saddle's mode hardly changes the reacting Ir–C distance, so it's mainly another motion, such as a turn, a slide or an approach to the slab. Its own record lists doubts.", "rev-vdW-DF2": -3.46, "r²SCAN+rVV10": -4.08, "optB88-vdW": -3.28, "RPBE": -1.08}, {"member": "CO*, 14 in the cell, or 7.7 a nm²", "note": "Its own record lists doubts.", "rev-vdW-DF2": -2.86, "r²SCAN+rVV10": -3.56, "optB88-vdW": -2.75, "RPBE": 0.81}, {"member": "NH*, 14 in the cell, or 7.7 a nm²", "note": "Its own record lists doubts.", "rev-vdW-DF2": -2.3, "r²SCAN+rVV10": -2.93, "optB88-vdW": -2.2, "RPBE": 0.48}, {"member": "O*, 14 in the cell, or 7.7 a nm²", "note": "In DFT a rough band between a minimum of the reactants and one of the products showed no saddle above both, so the top is the highest minimum on it. Its own record lists doubts.", "rev-vdW-DF2": -1.81, "r²SCAN+rVV10": -2.55, "optB88-vdW": -1.69, "RPBE": 1.15}], "agreement": {"margin": 0.05, "all methods but RPBE": {"on_each_member's_sign": {"agree": 6, "disagree": 0}, "on_each_pair's_order": {"agree": 15, "disagree": 0}}, "all methods": {"on_each_member's_sign": {"agree": 3, "disagree": 3}, "on_each_pair's_order": {"agree": 14, "disagree": 1}}, "r²SCAN+rVV10 against rev-vdW-DF2": {"on_each_member's_sign": {"agree": 6, "disagree": 0}, "on_each_pair's_order": {"agree": 15, "disagree": 0}, "mean_difference": -0.647, "mean_absolute_difference_as_percent_of_the_mean_size": 19.5, "mean_absolute_difference_in_changes_between_members_as_percent_of_their_mean_size": 4.6}, "optB88-vdW against rev-vdW-DF2": {"on_each_member's_sign": {"agree": 6, "disagree": 0}, "on_each_pair's_order": {"agree": 15, "disagree": 0}, "mean_difference": 0.128, "mean_absolute_difference_as_percent_of_the_mean_size": 3.9, "mean_absolute_difference_in_changes_between_members_as_percent_of_their_mean_size": 4.2}, "RPBE against rev-vdW-DF2": {"on_each_member's_sign": {"agree": 3, "disagree": 3}, "on_each_pair's_order": {"agree": 14, "disagree": 1}, "mean_difference": 2.73, "mean_absolute_difference_as_percent_of_the_mean_size": 82.6, "mean_absolute_difference_in_changes_between_members_as_percent_of_their_mean_size": 42.5}}}]}